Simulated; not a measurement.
{"formula": "Ge4SiS6", "space_group": "Cc", "property": "electronic permittivity and Born charges", "method": {"name": "HSE06 perturbation theory, with the ions held, on the structure from r²SCAN+rVV10", "program": "dft", "known_error": "In our tests of HSE06 on 19 crystals without moments, the electronic permittivity was typically 2% from the measured one, and at worst 35% too low."}, "notes": ["Those differ slightly, which adds to the error of any difference between the runs, and can by itself fail a check.", "The indices and the reflectance, at normal incidence, hold well below the gap and above the vibrations, and the polarisability is by Clausius and Mossotti's relation. A single permittivity is a mean over directions, and the single index and the reflectance follow from the mean electronic permittivity. The principal indices are listed lowest first, and the birefringence is their spread.", "Tensors have x along a and y in the plane of a and b, and a Born tensor is that of the atom at its site's listed position, with a row for each direction of the field. An element's sites are numbered in the structure's order.", "The structure's stability wasn't tested in HSE06.", "The remaining notes are on the crystal's structure and ground state.", "The gap in r²SCAN+rVV10 is typically 20 to 30% too narrow, by our tests."], "values": {"electronic_permittivity": 7.06, "refractive_index": 2.66, "principal_refractive_indices": [2.557, 2.678, 2.734], "birefringence": 0.176, "reflectance_below_the_gap": 0.205, "electronic_polarisability_Å3_per_formula_unit": 41.6, "electronic_permittivity_tensor": [[6.56, 0, 0.13], [0, 7.17, 0], [0.13, 0, 7.46]], "born_charges_e": [{"site": "Ge1", "mean": 2.51, "tensor": [[2.57, -0.37, 0.45], [-0.44, 3.19, -0.82], [0.78, -0.18, 1.77]]}, {"site": "Ge2", "mean": 2.24, "tensor": [[1.93, -0.42, 0.28], [-0.6, 2.3, -0.99], [0.51, -0.35, 2.5]]}, {"site": "Ge3", "mean": 2.56, "tensor": [[2.08, 0.06, 0.13], [-0.45, 2.76, 0.24], [-0.44, -0.31, 2.85]]}, {"site": "Ge4", "mean": 2.44, "tensor": [[1.61, -0.29, -0.76], [-0.2, 1.97, -0.24], [-0.52, -0.19, 3.75]]}, {"site": "Si", "mean": 2.69, "tensor": [[2.21, 0.45, 0.05], [0.35, 3.2, 0.49], [-0.44, -0.62, 2.65]]}, {"site": "S1", "mean": -2.18, "tensor": [[-1.49, -0.67, 0.48], [-0.92, -2.68, 1.52], [0.65, 0.92, -2.39]]}, {"site": "S2", "mean": -1.87, "tensor": [[-1.89, 0.36, 0.14], [0.49, -1.34, -0.56], [0.2, -0.28, -2.38]]}, {"site": "S3", "mean": -2.01, "tensor": [[-0.68, 0.33, 0.31], [0.52, -2.26, 0.18], [-0.07, -0.33, -3.08]]}, {"site": "S4", "mean": -2.17, "tensor": [[-1.89, 0.57, -1.06], [0.86, -2.58, 0.08], [-0.87, 0.36, -2.03]]}, {"site": "S5", "mean": -2.19, "tensor": [[-2.89, 0.73, -0.03], [0.92, -1.86, -0.59], [0.3, -0.76, -1.81]]}, {"site": "S6", "mean": -2.04, "tensor": [[-1.57, 0.52, 0.02], [0.93, -2.7, -1.62], [-0.1, -0.77, -1.84]]}]}, "structure": {"cell": {"a": 13.762, "b": 6.585, "c": 12.298, "beta": 110.94}, "sites": [["Ge", "4a", 0, 0.0534, 0], ["Ge", "4a", 0.0424, 0.3742, 0.2851], ["Ge", "4a", 0.2261, 0.2797, 0.7194], ["Ge", "4a", 0.3701, 0.0943, 0.0613], ["Si", "4a", 0.3175, 0.2331, 0.2897], ["S", "4a", 0.0644, 0.2469, 0.4642], ["S", "4a", 0.2306, 0.2474, 0.11], ["S", "4a", 0.2505, 0.0004, 0.8622], ["S", "4a", 0.3068, 0.4968, 0.3863], ["S", "4a", 0.3717, 0.2288, 0.6609], ["S", "4a", 0.4812, 0.2301, 0.3225]], "relaxed_in": "r²SCAN+rVV10", "starting_structure": "a calculated one from the Alexandria database"}, "ground_state": {"method": "r²SCAN+rVV10", "program": "dft", "energy_above_hull_meV_per_atom": 123, "magnetic_order": "none"}, "notes_on_the_results": {"notes": ["The field's first k-mesh was too coarse, so HSE06's response is from a finer one.", "Light that passes straight through the layers has indices of 2.678 and 2.690, which differ by 0.012."]}, "run_times": {"this_property": ["HSE06 single point (22 atoms, 15 k-points): 22 s on 16 vCPUs (AMD EPYC).", "HSE06 DFPT permittivity and Born charges with their ground state (22 atoms, 15 k-points): 24 min on 32 vCPUs (AMD EPYC).", "r²SCAN DFPT permittivity and Born charges with their ground state (22 atoms, 15 k-points): 13 min on 4 vCPUs (Intel Xeon 6975P-C).", "r²SCAN DFPT permittivity and Born charges with their ground state (22 atoms, 30 k-points, further k-points of its own for the field's response): 28 s on 16 vCPUs (AMD EPYC).", "HSE06 DFPT permittivity and Born charges with their ground state (22 atoms, 50 k-points, further k-points of its own for the field's response): 4.8 min on 32 vCPUs (AMD EPYC).", "Together these used 16 vCPU-hours."]}}